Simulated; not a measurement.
{"formula": "KSiH3", "space_group": "Pnma", "property": "refractive index and optical absorption", "method": {"name": "r²SCAN by independent particles, moved to HSE06's gap, without excitons, local fields, phonons or spin–orbit coupling", "program": "dft", "known_error": "In our tests on 54 crystals with direct gaps over 1.2 eV, it missed the refractive index measured below the gap by 3% on average, while Abbe numbers were about a quarter too high, and absorption near the edge was often only half the measured."}, "notes": ["The onsets share the error of HSE06's gap. In our tests on 150 semiconductors to which it gave 1 to 4 eV, HSE06 missed the measured gap by 0.3 eV on average, and was up to about 1 eV too narrow in ionic ones.", "The remaining notes are on the crystal's structure and ground state.", "The gap in r²SCAN is typically 20 to 30% too narrow, by our tests."], "values": {"refractive_index_at_long_wavelengths": 1.93, "electronic_permittivity": 3.71, "refractive_index_at_589_nm": 2.05, "refractive_index_at_589_nm_by_polarisation": {"along a": 2.01, "along b": 2.14, "along c": 2.0}, "birefringence_at_long_wavelengths": 0.086, "birefringence_at_589_nm": 0.14, "abbe_number": 9.4, "onset_of_direct_absorption_at_1_per_μm_eV": 3.29, "onset_above_band_gap_eV": 0.06, "onset_of_direct_absorption_at_10_per_μm_eV": 3.45, "direct_absorption_at_589_nm_per_μm": 0, "efficiency_of_an_ideal_solar_cell_0.5_μm_thick_by_direct_absorption_percent": 2.3}, "structure": {"cell": {"a": 8.761, "b": 5.343, "c": 6.832}, "sites": [["K", "4c", 0.188, 0.25, 0.1529], ["Si", "4c", 0.0463, 0.25, 0.6533], ["H", "4c", 0.3745, 0.25, 0.8051], ["H", "8d", 0.0794, 0.0408, 0.8033]], "relaxed_in": "r²SCAN", "starting_structure": "a measured one from the Crystallography Open Database"}, "ground_state": {"method": "r²SCAN", "program": "dft", "energy_above_hull_meV_per_atom": 40, "magnetic_order": "none"}, "notes_on_the_results": {"notes": ["Every transition is moved up by 0.54 eV, which makes the least direct gap 3.24 eV, as in HSE06. That is also its band gap.", "The transition across r²SCAN's least direct gap, at Γ, is forbidden or nearly so: its Kane energy 2|p|²/m is under 0.01 eV. The first transition at that point whose mean Kane energy is 1 eV or more lies 0.07 eV higher.", "Some polarisation reaches 1 per μm at 3.27 eV, and at 3.50 eV all of them do, a spread of 0.23 eV. By axis, it is first reached at 3.35 eV along a, 3.27 eV along b and 3.50 eV along c.", "Up to 10 eV, the mean ε₂, smoothed, has peaks of 5.8 at 4.3 eV, 4.5 at 7.4 eV and 3.2 at 9.5 eV."]}, "run_times": {"this_property": ["HSE06 single point with band energies (20 atoms, 32 k-points, bands at 1 k-point): 14 s on 16 vCPUs (AMD EPYC).", "r²SCAN single point with independent-particle optics, 2 runs (20 atoms, 48 k-points): 13 s (1 k-point for the optics, 34 empty bands) and 2.5 min (66 empty bands) on 4 vCPUs (AMD EPYC).", "Together these used 15 vCPU-minutes."]}}